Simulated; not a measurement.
{"material": "Zr₂Rh on c-BN(001)", "family": "contacts to nitride semiconductors", "design": {"semiconductor": "c-BN", "face": "(001)", "contact": "Zr2Rh"}, "name": "Zr₂Rh on c-BN(001)", "semiconductor": "c-BN", "semiconductor_face": "(001)", "contact": "Zr2Rh", "contact_structure": "relaxed from COD 1524522", "contact_space_group": "I4/mcm", "spin": "none, so any magnetic order is left out", "terminating_element": null, "segregated_element": null, "method": "Periodic cells of alternating semiconductor and contact, each with two interfaces and its own orientation of the contact, which takes the strain. The learned potential PET-MAD chose each cell's endings and arrangement. Our DFT code then relaxed all but the semiconductor's middle in r²SCAN (PAW, 480 eV). A barrier joins r²SCAN's Fermi level to the bulk's HSE06 band edges through the electrostatic potential in that middle, with spin–orbit coupling in the valence edge. It and the interface energy are means of the cell's two interfaces. The interface energy is against the bulk semiconductor and the strained contact, whose strain energy is the learned potential's, at the chemical potentials given, which are in the middle of any range that is left free, and against the pure element for any added atoms. That with no reservoir has each cell at the potentials that favour it least, of those that the two crystals allow. A relaxation has settled once its forces are under 0.12 eV/Å and the next step promises under 0.03 eV, or once they are under 0.35 eV/Å and two steps have gained under 0.03 eV.", "check_against_measurements": {"summary": "This method failed its comparison with measurements on such contacts. Against published electron barriers of 13 contacts on GaN and AlN, it was 1.16 eV off (root mean square), though studies of n-type and p-type layers differ by more than that among themselves. Within one study, the difference between two contacts was 1.00 eV off, which is worse than the 0.42 eV of predicting none. AlGaN₂, BN, most compounds and interface energies are unchecked. That comparison came before the search was made to favour stoichiometric faces, and a rerun of most of its cases was still worse than predicting none. The calculated gaps of GaN and AlN are 3.15 and 5.61 eV, against a measured 3.43 (Liu et al., MRS Proceedings) and 6.02 (Physical Review B 82, 075208, 2010). So these values are this method's, and aren't known to be a real contact's.", "properties": {}}, "notes": ["with one cell, the barrier is that of the arrangement found, and another search could give a different one", "every interface is clean and at 0 K; the search lets the outer 3 to 4 Å of each crystal mix, which for a reactive metal can take up most or all of the contact, as that may be only 11 Å thick", "the search is short and can miss the lowest arrangement, and the barriers have no image lowering or band bending", "the k-mesh is shifted to leave out the zone's centre, so states at a band's very edge aren't sampled; a negative barrier means that the Fermi level lies in the band, and its size is rough", "VASP supplied the band edges' small steps from the k-mesh to the true extrema, and the spin–orbit shift", "in choosing the cells, any more or less N than a stoichiometric face has was priced at whichever end of the semiconductor's range of chemical potentials favours it least"], "electron_barrier_eV": 3.68, "hole_barrier_eV": 2.1, "hse06_band_gap_eV": 5.78, "interface_energy_J_per_m2": 1.63, "interface_energy_with_no_reservoir_J_per_m2": 2.44, "values_are": "means over the cells", "cells_without_a_result": 0, "barrier_standard_error_eV": 0.27, "barrier_standard_error_is": "from the 0.27 eV by which such a contact's cells usually scatter", "chemical_potentials_against_the_elements_eV": {"B": -1.32, "N": -1.32, "Zr": -0.44, "Rh": -0.89}, "cells": [{"contact_face": "(110)", "contact_strains_percent": [6.7, -5.8], "area_angstrom2": 26.1, "formula": "B37N39Rh6Zr12", "electron_barrier_eV": 3.68, "hole_barrier_eV": 2.1, "interface_energy_J_per_m2": 1.63, "rough_electron_barriers_at_the_semiconductors_upper_and_lower_faces_from_the_field_in_its_middle_eV": [3.58, 3.78], "k_mesh": [6, 6, 1], "largest_force_eV_per_angstrom": 0.251, "relaxation_settled": true, "thickest_mixed_layer_angstrom": 0.3, "contact_atoms": 18, "contact_atoms_over_3.6_angstrom_from_the_semiconductors": 9, "structure_from_the_learned_potential": {"lattice_angstrom": [[-5.11, 0.0, 0.0], [-2.555, -5.11, 0.0], [2.476, 0.595, 31.223]], "species": ["Zr", "Rh", "Rh", "Zr", "Zr", "N", "Zr", "N", "N", "B", "B", "B", "N", "N", "N", "N", "B", "B", "B", "B", "N", "N", "N", "N", "B", "B", "B", "B", "N", "N", "N", "N", "B", "B", "B", "B", "N", "N", "N", "N", "B", "B", "B", "B", "N", "N", "N", "N", "B", "B", "B", "B", "N", "N", "N", "N", "B", "B", "B", "B", "N", "N", "N", "N", "B", "B", "B", "B", "N", "N", "N", "N", "B", "B", "B", "B", "N", "N", "N", "N", "B", "B", "Zr", "Rh", "Rh", "Zr", "Zr", "Zr", "Zr", "Rh", "Rh", "Zr", "Zr", "Zr"], "cartesian_positions_angstrom": [[-7.318, -4.818, -14.089], [-3.494, -2.361, -13.211], [-4.517, -4.823, -13.02], [-1.147, -2.29, -11.853], [-3.764, -0.444, -11.385], [-6.576, -3.802, -10.274], [-3.73, -3.543, -10.035], [-5.097, -1.445, -9.942], [-2.58, -1.411, -9.918], [-1.28, -1.336, -9.059], [-3.844, -1.281, -8.982], [-6.436, -3.824, -8.87], [-1.278, -0.055, -8.193], [-6.395, -5.099, -8.111], [-6.388, -2.575, -8.08], [-3.836, -2.489, -8.066], [-5.076, -5.112, -7.237], [-2.6, -5.112, -7.231], [-5.095, -2.553, -7.184], [-2.576, -2.549, -7.18], [-5.1, -3.842, -6.318], [-2.571, -3.84, -6.316], [-2.55, -1.269, -6.303], [-5.12, -1.269, -6.302], [-6.39, -3.841, -5.416], [-3.835, -1.27, -5.407], [-3.836, -3.837, -5.404], [-1.28, -1.274, -5.399], [-3.836, -2.554, -4.514], [-1.28, -2.559, -4.516], [-6.389, -5.109, -4.509], [-3.835, -5.11, -4.502], [-2.557, -5.109, -3.605], [-5.111, -5.109, -3.605], [-5.112, -2.556, -3.611], [-2.557, -2.556, -3.611], [-2.555, -3.832, -2.71], [-5.11, -3.832, -2.71], [-5.11, -1.278, -2.71], [-2.555, -1.278, -2.71], [-3.832, -1.278, -1.807], [-1.278, -1.278, -1.807], [-3.832, -3.832, -1.807], [-6.387, -3.832, -1.807], [-3.832, 0.0, -0.903], [-1.278, 0.0, -0.903], [-3.832, -2.555, -0.903], [-6.387, -2.555, -0.903], [-2.555, -2.555, 0.0], [-5.11, -2.555, 0.0], [0.0, 0.0, 0.0], [-2.555, 0.0, 0.0], [-2.555, -1.278, 0.903], [-5.11, -1.278, 0.903], [-2.555, -3.832, 0.903], [-5.11, -3.832, 0.903], [-6.387, -3.832, 1.807], [-3.832, -3.832, 1.807], [-3.832, -1.278, 1.807], [-1.278, -1.278, 1.807], [-6.387, -2.555, 2.71], [-3.832, -2.555, 2.71], [-3.832, 0.0, 2.71], [-1.278, 0.0, 2.71], [-2.554, -0.003, 3.611], [0.001, -0.01, 3.602], [-2.554, -2.541, 3.604], [-5.11, -2.55, 3.613], [-2.55, -3.832, 4.476], [-5.11, -3.833, 4.507], [-2.553, -1.266, 4.527], [-5.109, -1.283, 4.526], [-3.806, -3.834, 5.371], [-6.407, -3.844, 5.382], [-1.276, -1.279, 5.447], [-3.831, -1.281, 5.456], [-3.784, -5.088, 6.303], [-1.318, -2.579, 6.316], [-3.779, -2.573, 6.32], [-6.434, -5.104, 6.336], [-2.545, -2.68, 7.13], [-2.568, -5.015, 7.154], [-5.094, -3.838, 7.635], [-1.112, -1.322, 8.875], [-2.567, -3.818, 8.929], [-3.658, -1.289, 9.548], [-6.028, -3.176, 11.036], [-3.582, -5.085, 11.179], [-3.555, -1.643, 12.658], [-2.244, -4.17, 13.398], [-0.995, -1.624, 13.475], [-4.814, -4.191, 14.192], [-4.832, -0.721, 15.811], [-2.293, -2.572, 15.771]]}, "structure_relaxed_in_r2scan": {"lattice_angstrom": [[-5.11, 0.0, 0.0], [-2.555, -5.11, 0.0], [2.632, 0.641, 31.289]], "species": ["Zr", "Rh", "Rh", "Zr", "Zr", "N", "Zr", "N", "N", "B", "B", "B", "N", "N", "N", "N", "B", "B", "B", "B", "N", "N", "N", "N", "B", "B", "B", "B", "N", "N", "N", "N", "B", "B", "B", "B", "N", "N", "N", "N", "B", "B", "B", "B", "N", "N", "N", "N", "B", "B", "B", "B", "N", "N", "N", "N", "B", "B", "B", "B", "N", "N", "N", "N", "B", "B", "B", "B", "N", "N", "N", "N", "B", "B", "B", "B", "N", "N", "N", "N", "B", "B", "Zr", "Rh", "Rh", "Zr", "Zr", "Zr", "Zr", "Rh", "Rh", "Zr", "Zr", "Zr"], "cartesian_positions_angstrom": [[-7.391, -4.795, -14.143], [-3.46, -2.383, -13.184], [-4.513, -4.811, -13.014], [-1.185, -2.243, -11.79], [-3.781, -0.438, -11.408], [-6.584, -3.806, -10.276], [-3.773, -3.59, -9.997], [-5.084, -1.46, -9.959], [-2.573, -1.391, -9.934], [-1.27, -1.346, -9.061], [-3.833, -1.28, -8.989], [-6.435, -3.829, -8.87], [-1.266, -0.051, -8.204], [-6.388, -5.102, -8.116], [-6.385, -2.573, -8.091], [-3.834, -2.492, -8.082], [-5.074, -5.107, -7.249], [-2.586, -5.118, -7.242], [-5.093, -2.554, -7.203], [-2.572, -2.552, -7.199], [-5.1, -3.838, -6.32], [-2.566, -3.844, -6.323], [-2.549, -1.265, -6.312], [-5.117, -1.272, -6.304], [-6.39, -3.841, -5.423], [-3.831, -1.274, -5.417], [-3.832, -3.837, -5.417], [-1.28, -1.276, -5.41], [-3.834, -2.556, -4.512], [-1.278, -2.559, -4.515], [-6.388, -5.114, -4.513], [-3.833, -5.108, -4.508], [-2.557, -5.108, -3.612], [-5.109, -5.109, -3.612], [-5.111, -2.557, -3.614], [-2.555, -2.557, -3.615], [-2.555, -3.832, -2.71], [-5.11, -3.832, -2.71], [-5.11, -1.278, -2.71], [-2.555, -1.278, -2.71], [-3.832, -1.278, -1.807], [-1.278, -1.278, -1.807], [-3.832, -3.832, -1.807], [-6.387, -3.832, -1.807], [-3.832, 0.0, -0.903], [-1.278, 0.0, -0.903], [-3.832, -2.555, -0.903], [-6.387, -2.555, -0.903], [-2.555, -2.555, 0.0], [-5.11, -2.555, 0.0], [0.0, 0.0, 0.0], [-2.555, 0.0, 0.0], [-2.555, -1.278, 0.903], [-5.11, -1.278, 0.903], [-2.555, -3.832, 0.903], [-5.11, -3.832, 0.903], [-6.387, -3.832, 1.807], [-3.832, -3.832, 1.807], [-3.832, -1.278, 1.807], [-1.278, -1.278, 1.807], [-6.387, -2.555, 2.71], [-3.832, -2.555, 2.71], [-3.832, 0.0, 2.71], [-1.278, 0.0, 2.71], [-2.556, -0.009, 3.616], [-0.0, -0.011, 3.606], [-2.555, -2.539, 3.606], [-5.11, -2.553, 3.618], [-2.553, -3.832, 4.476], [-5.111, -3.838, 4.515], [-2.555, -1.269, 4.532], [-5.106, -1.285, 4.524], [-3.808, -3.827, 5.377], [-6.411, -3.835, 5.386], [-1.275, -1.268, 5.452], [-3.834, -1.268, 5.463], [-3.79, -5.087, 6.311], [-1.321, -2.562, 6.311], [-3.776, -2.554, 6.324], [-6.436, -5.098, 6.345], [-2.547, -2.721, 7.108], [-2.575, -4.984, 7.154], [-5.096, -3.813, 7.601], [-1.039, -1.274, 8.856], [-2.486, -3.787, 8.937], [-3.638, -1.335, 9.641], [-5.993, -3.148, 11.129], [-3.514, -5.043, 11.197], [-3.515, -1.563, 12.664], [-2.214, -4.117, 13.445], [-0.97, -1.589, 13.545], [-4.754, -4.136, 14.222], [-4.804, -0.635, 15.883], [-2.248, -2.49, 15.802]]}}], "notes_on_the_results": {"notes": ["in cell 1 one or more of the contact's atoms have at least four N neighbours, as in their nitride, which the mixed layer's thickness can miss; the barrier is that of this reacted interface", "the search could add or remove atoms at the chemical potentials given, as if from a reservoir, and the interface energy includes what that gained; had the two crystals been their only source, with pure elements left over, the same cells would give 2.44 J/m², or less if those elements reacted in turn"]}, "run_times": ["structure search with the learned potential PET-MAD, 2 runs (94 to 174 atoms): 615 to 1,754 s each on 16 vCPUs (AMD EPYC).", "r²SCAN relaxation in our DFT code (94 atoms): 118 s on 16 vCPUs (AMD EPYC).", "r²SCAN single point in our DFT code (94 atoms): 200 s on 16 vCPUs (AMD EPYC)."]}